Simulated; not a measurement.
{"material": "amorphous Ta₀.₈Hf₀.₂O₂.₄ on 4H-SiC", "family": "amorphous insulators on GaN and silicon carbide", "design": {"channel": "4H-SiC", "host": "Ta", "guest": "Hf", "share": 0.2, "nitrogen": 0}, "what": "one periodic stack of amorphous Ta₀.₈Hf₀.₂O₂.₄ and 4H-SiC(0001), with two interfaces", "formula": "Hf5Ta20C120H24O72Si120", "method": "Quenched from the melt with the learned potential PET-MAD, and partly relaxed in r²SCAN with the channel's inner planes held. The barriers use this stack's line-up, HSE06 edges for the channel, and dielectric-dependent PBE0 edges for the vibrating glass. The channel is two mirrored halves, whose backs are capped with hydrogen and face each other across a gap.", "check_against_measurements": {"summary": "Barriers for holes were compared with 18 photoemission values from three groups, mostly of simple oxides on GaN. A change of insulator within one group's values was 0.63 eV off, against 1.03 eV for predicting no change, but among the metal oxides alone it was hardly better than predicting no change. Barriers for electrons failed the same check (1.6 eV off, no better than no change), and oxynitrides, the interface's own dipole and the other properties are unchecked.", "properties": {"barrier for holes": {"bar": "missed, with an error in a change of 0.63 eV, where 0.5 was allowed and predicting no change gives 1.03", "least_change_taken_as_resolved": "0.65 eV"}}, "failed": {"barrier for electrons": "an error in a change of 1.63 eV, against a bar of 0.50 and 1.60 for predicting no change"}}, "known_limit": "Against 12 measured cases on GaN and SiC, ten of this method's conduction edges were within about 0.8 eV, as often high as low. MgO's was about 3 eV too low, and that of an oxide of Al and Ti 1.5 eV too high. So a change in the barrier for electrons between insulators was no better than predicting none.", "caveats": ["By our own rule, a cell is partly crystallised if its cations' strongest Bragg peak is over half a perfect crystal's. Glassy ones have 0.15 to 0.4 of it, and some lie between.", "The hybrid's gaps of these glasses can miss those of real films by about 2 eV either way. Silica's is 9.9 eV against a measured 8.9 (Afanas'ev and Stesmans, 2000), and MgO's barriers on GaN are 2.3 eV for holes and 0.1 for electrons, against a measured 1.2 and 2.8 (Supardan and colleagues, 2019)."], "quench_ps": 13.8, "partly_crystallised": false, "strongest_bragg_peak_of_the_cations": 0.244, "barriers_ev": {"electrons": 0.294, "holes": 2.327}, "r2scan_gap_at_one_k_point_ev": 2.659, "largest_force_left_ev_angstrom": 0.117, "structure_from_learned_potential": {"lattice_angstrom": [[9.228, 5.328, 0.0], [-9.228, 5.328, 0.0], [0.0, 0.0, 43.45]], "sites_fractional": [["Si", 0.0016, 0.5069, 0.6315], ["Si", 0.165, 0.84, 0.6301], ["Si", 0.9964, 0.0042, 0.6308], ["Si", 0.1674, 0.3437, 0.6335], ["Si", 0.3327, 0.6718, 0.6297], ["Si", 0.3363, 0.1703, 0.6316], ["Si", 0.4979, 0.4967, 0.6322], ["Si", 0.666, 0.8368, 0.6301], ["Si", 0.4997, 0.0021, 0.63], ["Si", 0.6635, 0.3308, 0.6312], ["Si", 0.8294, 0.6668, 0.6296], ["Si", 0.8325, 0.1725, 0.6288], ["C", 0.1657, 0.6718, 0.6159], ["C", 0.3331, 0.0032, 0.6164], ["C", 0.1672, 0.1725, 0.6189], ["C", 0.3345, 0.5033, 0.6172], ["C", 0.5, 0.8358, 0.616], ["C", 0.5006, 0.3347, 0.6159], ["C", 0.6625, 0.6668, 0.617], ["C", 0.8318, 0.0033, 0.6155], ["C", 0.6645, 0.1685, 0.6149], ["C", 0.8316, 0.4993, 0.617], ["C", 0.9966, 0.8369, 0.6159], ["C", 0.0023, 0.3402, 0.6168], ["Si", 0.1662, 0.6673, 0.5727], ["Si", 0.3334, 0.0008, 0.5729], ["Si", 0.1669, 0.1682, 0.5739], ["Si", 0.3335, 0.5, 0.5734], ["Si", 0.5001, 0.8337, 0.5726], ["Si", 0.5002, 0.3335, 0.5729], ["Si", 0.6654, 0.6663, 0.5731], ["Si", 0.833, 0.0002, 0.5725], ["Si", 0.666, 0.1672, 0.5723], ["Si", 0.833, 0.4992, 0.5731], ["Si", 0.9994, 0.8341, 0.5727], ["Si", 0.0011, 0.3351, 0.5731], ["C", 0.1667, 0.5, 0.5584], ["C", 0.3333, 0.8333, 0.5584], ["C", 0.1667, 1.0, 0.5584], ["C", 0.3333, 0.3333, 0.5584], ["C", 0.5, 0.6667, 0.5584], ["C", 0.5, 0.1667, 0.5584], ["C", 0.6667, 0.5, 0.5584], ["C", 0.8333, 0.8333, 0.5584], ["C", 0.6667, 1.0, 0.5584], ["C", 0.8333, 0.3333, 0.5584], ["C", 0.0, 0.6667, 0.5584], ["C", 0.0, 0.1667, 0.5584], ["Si", 0.1667, 0.5, 0.5148], ["Si", 0.3333, 0.8333, 0.5148], ["Si", 0.1667, 1.0, 0.5148], ["Si", 0.3333, 0.3333, 0.5148], ["Si", 0.5, 0.6667, 0.5148], ["Si", 0.5, 0.1667, 0.5148], ["Si", 0.6667, 0.5, 0.5148], ["Si", 0.8333, 0.8333, 0.5148], ["Si", 0.6667, 1.0, 0.5148], ["Si", 0.8333, 0.3333, 0.5148], ["Si", 0.0, 0.6667, 0.5148], ["Si", 0.0, 0.1667, 0.5148], ["C", 0.1667, 0.6667, 0.5003], ["C", 0.3333, 0.0, 0.5003], ["C", 0.1667, 0.1667, 0.5003], ["C", 0.3333, 0.5, 0.5003], ["C", 0.5, 0.8333, 0.5003], ["C", 0.5, 0.3333, 0.5003], ["C", 0.6667, 0.6667, 0.5003], ["C", 0.8333, 0.0, 0.5003], ["C", 0.6667, 0.1667, 0.5003], ["C", 0.8333, 0.5, 0.5003], ["C", 0.0, 0.8333, 0.5003], ["C", 0.0, 0.3333, 0.5003], ["Si", 0.1667, 0.6667, 0.4569], ["Si", 0.3333, 0.0, 0.4569], ["Si", 0.1667, 0.1667, 0.4569], ["Si", 0.3333, 0.5, 0.4569], ["Si", 0.5, 0.8333, 0.4569], ["Si", 0.5, 0.3333, 0.4569], ["Si", 0.6667, 0.6667, 0.4569], ["Si", 0.8333, 0.0, 0.4569], ["Si", 0.6667, 0.1667, 0.4569], ["Si", 0.8333, 0.5, 0.4569], ["Si", 0.0, 0.8333, 0.4569], ["Si", 0.0, 0.3333, 0.4569], ["C", 1.0, 0.5, 0.4425], ["C", 0.1667, 0.8333, 0.4425], ["C", 0.0, 0.0, 0.4425], ["C", 0.1667, 0.3333, 0.4425], ["C", 0.3333, 0.6667, 0.4425], ["C", 0.3333, 0.1667, 0.4425], ["C", 0.5, 0.5, 0.4425], ["C", 0.6667, 0.8333, 0.4425], ["C", 0.5, 1.0, 0.4425], ["C", 0.6667, 0.3333, 0.4425], ["C", 0.8333, 0.6667, 0.4425], ["C", 0.8333, 0.1667, 0.4425], ["Si", 1.0, 0.5, 0.3989], ["Si", 0.1667, 0.8333, 0.3989], ["Si", 0.0, 0.0, 0.3989], ["Si", 0.1667, 0.3333, 0.3989], ["Si", 0.3333, 0.6667, 0.3989], ["Si", 0.3333, 0.1667, 0.3989], ["Si", 0.5, 0.5, 0.3989], ["Si", 0.6667, 0.8333, 0.3989], ["Si", 0.5, 1.0, 0.3989], ["Si", 0.6667, 0.3333, 0.3989], ["Si", 0.8333, 0.6667, 0.3989], ["Si", 0.8333, 0.1667, 0.3989], ["C", 0.1667, 0.6667, 0.3844], ["C", 0.3333, 0.0, 0.3844], ["C", 0.1667, 0.1667, 0.3844], ["C", 0.3333, 0.5, 0.3844], ["C", 0.5, 0.8333, 0.3844], ["C", 0.5, 0.3333, 0.3844], ["C", 0.6667, 0.6667, 0.3844], ["C", 0.8333, 0.0, 0.3844], ["C", 0.6667, 0.1667, 0.3844], ["C", 0.8333, 0.5, 0.3844], ["C", 0.0, 0.8333, 0.3844], ["C", 0.0, 0.3333, 0.3844], ["H", 0.1667, 0.6667, 0.3598], ["H", 0.3333, 0.0, 0.3598], ["H", 0.1667, 0.1667, 0.3598], ["H", 0.3333, 0.5, 0.3598], ["H", 0.5, 0.8333, 0.3598], ["H", 0.5, 0.3333, 0.3598], ["H", 0.6667, 0.6667, 0.3598], ["H", 0.8333, 0.0, 0.3598], ["H", 0.6667, 0.1667, 0.3598], ["H", 0.8333, 0.5, 0.3598], ["H", 0.0, 0.8333, 0.3598], ["H", 0.0, 0.3333, 0.3598], ["Si", 0.9984, 0.5009, 0.9999], ["Si", 0.1683, 0.8339, 0.9992], ["Si", 0.9997, 0.0006, 0.002], ["Si", 0.1662, 0.3376, 0.0022], ["Si", 0.336, 0.6714, 0.9991], ["Si", 0.3298, 0.1707, 0.9991], ["Si", 0.4966, 0.4997, 0.999], ["Si", 0.6698, 0.8374, 0.0004], ["Si", 0.4965, 0.9987, 0.9987], ["Si", 0.6695, 0.3345, 0.9993], ["Si", 0.8319, 0.6614, 0.9982], ["Si", 0.836, 0.1673, 0.0012], ["C", 0.1677, 0.6673, 0.0138], ["C", 0.3323, 0.0036, 0.0135], ["C", 0.1662, 0.169, 0.0154], ["C", 0.335, 0.5044, 0.0148], ["C", 0.5015, 0.836, 0.0144], ["C", 0.5003, 0.3346, 0.013], ["C", 0.6662, 0.6662, 0.013], ["C", 0.8334, 0.0004, 0.0158], ["C", 0.6654, 0.1655, 0.0132], ["C", 0.8327, 0.4995, 0.0151], ["C", 0.999, 0.8307, 0.0133], ["C", 0.9991, 0.3358, 0.0152], ["Si", 0.1669, 0.6667, 0.0575], ["Si", 0.3331, 0.0009, 0.0574], ["Si", 0.1669, 0.167, 0.0584], ["Si", 0.3341, 0.5014, 0.058], ["Si", 0.5002, 0.8339, 0.0577], ["Si", 0.5001, 0.3337, 0.0573], ["Si", 0.6665, 0.6662, 0.0572], ["Si", 0.8329, 0.9999, 0.0585], ["Si", 0.6661, 0.1662, 0.0573], ["Si", 0.8332, 0.5, 0.0579], ["Si", 0.9997, 0.8321, 0.0574], ["Si", 0.9997, 0.334, 0.0583], ["C", 0.1667, 0.5, 0.0723], ["C", 0.3333, 0.8333, 0.0723], ["C", 0.1667, 1.0, 0.0723], ["C", 0.3333, 0.3333, 0.0723], ["C", 0.5, 0.6667, 0.0723], ["C", 0.5, 0.1667, 0.0723], ["C", 0.6667, 0.5, 0.0723], ["C", 0.8333, 0.8333, 0.0723], ["C", 0.6667, 1.0, 0.0723], ["C", 0.8333, 0.3333, 0.0723], ["C", 0.0, 0.6667, 0.0723], ["C", 0.0, 0.1667, 0.0723], ["Si", 0.1667, 0.5, 0.1159], ["Si", 0.3333, 0.8333, 0.1159], ["Si", 0.1667, 1.0, 0.1159], ["Si", 0.3333, 0.3333, 0.1159], ["Si", 0.5, 0.6667, 0.1159], ["Si", 0.5, 0.1667, 0.1159], ["Si", 0.6667, 0.5, 0.1159], ["Si", 0.8333, 0.8333, 0.1159], ["Si", 0.6667, 1.0, 0.1159], ["Si", 0.8333, 0.3333, 0.1159], ["Si", 0.0, 0.6667, 0.1159], ["Si", 0.0, 0.1667, 0.1159], ["C", 0.1667, 0.6667, 0.1304], ["C", 0.3333, 0.0, 0.1304], ["C", 0.1667, 0.1667, 0.1304], ["C", 0.3333, 0.5, 0.1304], ["C", 0.5, 0.8333, 0.1304], ["C", 0.5, 0.3333, 0.1304], ["C", 0.6667, 0.6667, 0.1304], ["C", 0.8333, 0.0, 0.1304], ["C", 0.6667, 0.1667, 0.1304], ["C", 0.8333, 0.5, 0.1304], ["C", 0.0, 0.8333, 0.1304], ["C", 0.0, 0.3333, 0.1304], ["Si", 0.1667, 0.6667, 0.1739], ["Si", 0.3333, 0.0, 0.1739], ["Si", 0.1667, 0.1667, 0.1739], ["Si", 0.3333, 0.5, 0.1739], ["Si", 0.5, 0.8333, 0.1739], ["Si", 0.5, 0.3333, 0.1739], ["Si", 0.6667, 0.6667, 0.1739], ["Si", 0.8333, 0.0, 0.1739], ["Si", 0.6667, 0.1667, 0.1739], ["Si", 0.8333, 0.5, 0.1739], ["Si", 0.0, 0.8333, 0.1739], ["Si", 0.0, 0.3333, 0.1739], ["C", 1.0, 0.5, 0.1882], ["C", 0.1667, 0.8333, 0.1882], ["C", 0.0, 0.0, 0.1882], ["C", 0.1667, 0.3333, 0.1882], ["C", 0.3333, 0.6667, 0.1882], ["C", 0.3333, 0.1667, 0.1882], ["C", 0.5, 0.5, 0.1882], ["C", 0.6667, 0.8333, 0.1882], ["C", 0.5, 1.0, 0.1882], ["C", 0.6667, 0.3333, 0.1882], ["C", 0.8333, 0.6667, 0.1882], ["C", 0.8333, 0.1667, 0.1882], ["Si", 1.0, 0.5, 0.2318], ["Si", 0.1667, 0.8333, 0.2318], ["Si", 0.0, 0.0, 0.2318], ["Si", 0.1667, 0.3333, 0.2318], ["Si", 0.3333, 0.6667, 0.2318], ["Si", 0.3333, 0.1667, 0.2318], ["Si", 0.5, 0.5, 0.2318], ["Si", 0.6667, 0.8333, 0.2318], ["Si", 0.5, 1.0, 0.2318], ["Si", 0.6667, 0.3333, 0.2318], ["Si", 0.8333, 0.6667, 0.2318], ["Si", 0.8333, 0.1667, 0.2318], ["C", 0.1667, 0.6667, 0.2463], ["C", 0.3333, 0.0, 0.2463], ["C", 0.1667, 0.1667, 0.2463], ["C", 0.3333, 0.5, 0.2463], ["C", 0.5, 0.8333, 0.2463], ["C", 0.5, 0.3333, 0.2463], ["C", 0.6667, 0.6667, 0.2463], ["C", 0.8333, 0.0, 0.2463], ["C", 0.6667, 0.1667, 0.2463], ["C", 0.8333, 0.5, 0.2463], ["C", 0.0, 0.8333, 0.2463], ["C", 0.0, 0.3333, 0.2463], ["H", 0.1667, 0.6667, 0.2709], ["H", 0.3333, 0.0, 0.2709], ["H", 0.1667, 0.1667, 0.2709], ["H", 0.3333, 0.5, 0.2709], ["H", 0.5, 0.8333, 0.2709], ["H", 0.5, 0.3333, 0.2709], ["H", 0.6667, 0.6667, 0.2709], ["H", 0.8333, 0.0, 0.2709], ["H", 0.6667, 0.1667, 0.2709], ["H", 0.8333, 0.5, 0.2709], ["H", 0.0, 0.8333, 0.2709], ["H", 0.0, 0.3333, 0.2709], ["Ta", 0.8338, 0.4834, 0.9345], ["O", 0.6844, 0.8995, 0.8587], ["O", 0.3576, 0.604, 0.7253], ["O", 0.5968, 0.6305, 0.8977], ["Ta", 0.1166, 0.7309, 0.7613], ["O", 0.9755, 0.8781, 0.8544], ["Ta", 0.3265, 0.8775, 0.9294], ["O", 0.3204, 0.5074, 0.9137], ["O", 0.6872, 0.3435, 0.9617], ["Ta", 0.6002, 0.142, 0.7664], ["O", 0.484, 0.9432, 0.8435], ["O", 0.9292, 0.6493, 0.9043], ["O", 0.4941, 0.4692, 0.6698], ["O", 0.9459, 0.1715, 0.85], ["O", 0.8787, 0.892, 0.9134], ["O", 0.4914, 0.671, 0.7913], ["O", 0.4242, 0.1142, 0.7781], ["Ta", 0.0176, 0.2955, 0.7634], ["O", 0.5705, 0.9558, 0.7868], ["Ta", 0.4934, 0.324, 0.6981], ["O", 0.4009, 0.4348, 0.8466], ["O", 0.8218, 0.2092, 0.7726], ["O", 0.7605, 0.0609, 0.9084], ["O", 0.1484, 0.9162, 0.7604], ["Hf", 0.4803, 0.7873, 0.7507], ["O", 0.3499, 0.2379, 0.7276], ["O", 0.671, 0.7894, 0.7339], ["O", 0.8958, 0.4454, 0.8382], ["Ta", 0.5975, 0.0121, 0.8817], ["O", 0.9951, 0.0073, 0.965], ["O", 0.3233, 0.6724, 0.6672], ["O", 0.1277, 0.4534, 0.8647], ["O", 0.4772, 0.4982, 0.9604], ["O", 0.9059, 0.3804, 0.9067], ["O", 0.0516, 0.4101, 0.7294], ["O", 0.3641, 0.3516, 0.7861], ["Ta", 0.9358, 0.0076, 0.8311], ["Ta", 0.9107, 0.3246, 0.8665], ["O", 0.5098, 0.0044, 0.6674], ["Ta", 0.3487, 0.4835, 0.8097], ["O", 0.3933, 0.3105, 0.9001], ["Ta", 0.5662, 0.8452, 0.8233], ["Ta", 0.2855, 0.6071, 0.8819], ["O", 0.3916, 0.6705, 0.843], ["O", 0.7051, 0.1955, 0.8631], ["O", 0.1728, 0.3807, 0.671], ["O", 0.4735, 0.9827, 0.9613], ["O", 0.4697, 0.806, 0.9065], ["Ta", 0.7525, 0.6629, 0.7428], ["Hf", 0.247, 0.1406, 0.7679], ["O", 0.1524, 0.8468, 0.6673], ["Ta", 0.2024, 0.5406, 0.6982], ["O", 0.1746, 0.3475, 0.965], ["Ta", 0.0028, 0.8399, 0.8961], ["Ta", 0.5595, 0.4614, 0.8791], ["Ta", 0.9088, 0.0691, 0.9339], ["O", 0.3553, 0.6902, 0.9612], ["Hf", 0.6647, 0.1314, 0.6951], ["O", 0.6753, 0.8461, 0.6685], ["O", 0.4589, 0.037, 0.9039], ["O", 0.2072, 0.7073, 0.9009], ["O", 0.8263, 0.1819, 0.6655], ["O", 0.8546, 0.1633, 0.964], ["O", 0.9119, 0.8284, 0.7171], ["O", 0.6832, 0.5137, 0.8425], ["O", 0.0799, 0.1717, 0.7516], ["O", 0.1612, 0.6912, 0.7183], ["Ta", 0.8233, 0.9306, 0.6984], ["O", 0.0168, 0.5331, 0.67], ["O", 0.3175, 0.1921, 0.9613], ["O", 0.6857, 0.3369, 0.7889], ["O", 0.1496, 0.4128, 0.796], ["O", 0.6759, 0.8407, 0.9622], ["O", 0.7758, 0.9098, 0.8059], ["O", 0.65, 0.3113, 0.6699], ["O", 0.6141, 0.2442, 0.7266], ["O", 0.6764, 0.419, 0.9034], ["O", 0.7447, 0.631, 0.7846], ["O", 0.09, 0.1938, 0.9148], ["O", 0.9744, 0.0052, 0.6685], ["O", 0.2915, 0.7464, 0.7721], ["O", 0.9136, 0.6214, 0.7375], ["O", 0.826, 0.6354, 0.9607], ["O", 0.8284, 0.6591, 0.6669], ["O", 0.9842, 0.4995, 0.9624], ["Hf", 0.5212, 0.6866, 0.936], ["O", 0.3586, 0.1827, 0.6689], ["O", 0.812, 0.0775, 0.7168], ["O", 0.541, 0.984, 0.7319], ["Ta", 0.2785, 0.3091, 0.9338], ["O", 0.9934, 0.6338, 0.7949], ["O", 0.0975, 0.0854, 0.8068], ["O", 0.191, 0.9402, 0.9098], ["Hf", 0.9975, 0.6995, 0.6928], ["Ta", 0.7944, 0.5052, 0.8099], ["O", 0.185, 0.8334, 0.9618], ["O", 0.6153, 0.5006, 0.7239]]}, "structure_after_r2scan": {"lattice_angstrom": [[9.228, 5.328, 0.0], [-9.228, 5.328, 0.0], [0.0, 0.0, 43.45]], "sites_fractional": [["Si", 0.001, 0.5026, 0.6312], ["Si", 0.1656, 0.8365, 0.6301], ["Si", 0.9963, 0.9997, 0.6304], ["Si", 0.1662, 0.3387, 0.6324], ["Si", 0.332, 0.6683, 0.6298], ["Si", 0.3328, 0.1677, 0.63], ["Si", 0.4967, 0.4965, 0.6311], ["Si", 0.6654, 0.8346, 0.6305], ["Si", 0.4991, 0.0009, 0.6307], ["Si", 0.6621, 0.3293, 0.6308], ["Si", 0.8311, 0.6665, 0.6303], ["Si", 0.8321, 0.1702, 0.6297], ["C", 0.1657, 0.6688, 0.6159], ["C", 0.3327, 0.0012, 0.6163], ["C", 0.1645, 0.1689, 0.6179], ["C", 0.3332, 0.5009, 0.6166], ["C", 0.4993, 0.834, 0.6165], ["C", 0.4994, 0.3337, 0.6155], ["C", 0.6636, 0.666, 0.6172], ["C", 0.8314, 0.0013, 0.616], ["C", 0.6645, 0.1669, 0.6155], ["C", 0.8312, 0.4982, 0.6174], ["C", 0.9977, 0.8342, 0.6158], ["C", 0.0008, 0.3365, 0.6167], ["Si", 0.1663, 0.6668, 0.5727], ["Si", 0.3334, 0.0002, 0.5728], ["Si", 0.1661, 0.1674, 0.5734], ["Si", 0.3332, 0.4997, 0.573], ["Si", 0.5, 0.8335, 0.5729], ["Si", 0.5002, 0.3334, 0.5726], ["Si", 0.6658, 0.6663, 0.5731], ["Si", 0.8328, 1.0, 0.5727], ["Si", 0.6659, 0.1667, 0.5726], ["Si", 0.8329, 0.4992, 0.5732], ["Si", 0.9995, 0.8335, 0.5727], ["Si", 0.0005, 0.3343, 0.573], ["C", 0.1667, 0.5, 0.5584], ["C", 0.3333, 0.8333, 0.5584], ["C", 0.1667, 1.0, 0.5584], ["C", 0.3333, 0.3333, 0.5584], ["C", 0.5, 0.6667, 0.5584], ["C", 0.5, 0.1667, 0.5584], ["C", 0.6667, 0.5, 0.5584], ["C", 0.8333, 0.8333, 0.5584], ["C", 0.6667, 1.0, 0.5584], ["C", 0.8333, 0.3333, 0.5584], ["C", 0.0, 0.6667, 0.5584], ["C", 0.0, 0.1667, 0.5584], ["Si", 0.1667, 0.5, 0.5148], ["Si", 0.3333, 0.8333, 0.5148], ["Si", 0.1667, 1.0, 0.5148], ["Si", 0.3333, 0.3333, 0.5148], ["Si", 0.5, 0.6667, 0.5148], ["Si", 0.5, 0.1667, 0.5148], ["Si", 0.6667, 0.5, 0.5148], ["Si", 0.8333, 0.8333, 0.5148], ["Si", 0.6667, 1.0, 0.5148], ["Si", 0.8333, 0.3333, 0.5148], ["Si", 0.0, 0.6667, 0.5148], ["Si", 0.0, 0.1667, 0.5148], ["C", 0.1667, 0.6667, 0.5003], ["C", 0.3333, 0.0, 0.5003], ["C", 0.1667, 0.1667, 0.5003], ["C", 0.3333, 0.5, 0.5003], ["C", 0.5, 0.8333, 0.5003], ["C", 0.5, 0.3333, 0.5003], ["C", 0.6667, 0.6667, 0.5003], ["C", 0.8333, 0.0, 0.5003], ["C", 0.6667, 0.1667, 0.5003], ["C", 0.8333, 0.5, 0.5003], ["C", 0.0, 0.8333, 0.5003], ["C", 0.0, 0.3333, 0.5003], ["Si", 0.1667, 0.6667, 0.4569], ["Si", 0.3333, 0.0, 0.4569], ["Si", 0.1667, 0.1667, 0.4569], ["Si", 0.3333, 0.5, 0.4569], ["Si", 0.5, 0.8333, 0.4569], ["Si", 0.5, 0.3333, 0.4569], ["Si", 0.6667, 0.6667, 0.4569], ["Si", 0.8333, 0.0, 0.4569], ["Si", 0.6667, 0.1667, 0.4569], ["Si", 0.8333, 0.5, 0.4569], ["Si", 0.0, 0.8333, 0.4569], ["Si", 0.0, 0.3333, 0.4569], ["C", 1.0, 0.5, 0.4425], ["C", 0.1667, 0.8333, 0.4425], ["C", 0.0, 0.0, 0.4425], ["C", 0.1667, 0.3333, 0.4425], ["C", 0.3333, 0.6667, 0.4425], ["C", 0.3333, 0.1667, 0.4425], ["C", 0.5, 0.5, 0.4425], ["C", 0.6667, 0.8333, 0.4425], ["C", 0.5, 1.0, 0.4425], ["C", 0.6667, 0.3333, 0.4425], ["C", 0.8333, 0.6667, 0.4425], ["C", 0.8333, 0.1667, 0.4425], ["Si", 1.0, 0.5, 0.3989], ["Si", 0.1667, 0.8333, 0.3989], ["Si", 0.0, 0.0, 0.3989], ["Si", 0.1667, 0.3333, 0.3989], ["Si", 0.3333, 0.6667, 0.3989], ["Si", 0.3333, 0.1667, 0.3989], ["Si", 0.5, 0.5, 0.3989], ["Si", 0.6667, 0.8333, 0.3989], ["Si", 0.5, 1.0, 0.3989], ["Si", 0.6667, 0.3333, 0.3989], ["Si", 0.8333, 0.6667, 0.3989], ["Si", 0.8333, 0.1667, 0.3989], ["C", 0.1667, 0.6667, 0.3844], ["C", 0.3333, 0.0, 0.3844], ["C", 0.1667, 0.1667, 0.3844], ["C", 0.3333, 0.5, 0.3844], ["C", 0.5, 0.8333, 0.3844], ["C", 0.5, 0.3333, 0.3844], ["C", 0.6667, 0.6667, 0.3844], ["C", 0.8333, 0.0, 0.3844], ["C", 0.6667, 0.1667, 0.3844], ["C", 0.8333, 0.5, 0.3844], ["C", 0.0, 0.8333, 0.3844], ["C", 0.0, 0.3333, 0.3844], ["H", 0.1667, 0.6667, 0.3598], ["H", 0.3333, 0.0, 0.3598], ["H", 0.1667, 0.1667, 0.3598], ["H", 0.3333, 0.5, 0.3598], ["H", 0.5, 0.8333, 0.3598], ["H", 0.5, 0.3333, 0.3598], ["H", 0.6667, 0.6667, 0.3598], ["H", 0.8333, 0.0, 0.3598], ["H", 0.6667, 0.1667, 0.3598], ["H", 0.8333, 0.5, 0.3598], ["H", 0.0, 0.8333, 0.3598], ["H", 0.0, 0.3333, 0.3598], ["Si", 0.0, 0.4986, 0.0005], ["Si", 0.1697, 0.8311, 0.9994], ["Si", 0.001, 0.9988, 0.002], ["Si", 0.1667, 0.3345, 0.002], ["Si", 0.3374, 0.6694, 0.9988], ["Si", 0.3312, 0.1672, 0.0002], ["Si", 0.4971, 0.4963, 0.9998], ["Si", 0.6703, 0.8342, 0.0004], ["Si", 0.4981, 0.9969, 0.999], ["Si", 0.6706, 0.3323, 0.9999], ["Si", 0.8329, 0.659, 0.9983], ["Si", 0.8364, 0.164, 0.0006], ["C", 0.1691, 0.6651, 0.0139], ["C", 0.3334, 0.0009, 0.0138], ["C", 0.167, 0.1667, 0.0156], ["C", 0.335, 0.502, 0.0146], ["C", 0.5026, 0.8339, 0.0143], ["C", 0.5015, 0.3321, 0.0135], ["C", 0.6669, 0.6637, 0.013], ["C", 0.8341, 0.998, 0.0156], ["C", 0.6669, 0.1634, 0.0132], ["C", 0.834, 0.4979, 0.0154], ["C", 0.0003, 0.8291, 0.0131], ["C", 0.9996, 0.3326, 0.015], ["Si", 0.1672, 0.6662, 0.0576], ["Si", 0.3332, 0.0002, 0.0576], ["Si", 0.1668, 0.1666, 0.0584], ["Si", 0.3339, 0.5011, 0.0579], ["Si", 0.5003, 0.8334, 0.0577], ["Si", 0.5004, 0.3333, 0.0576], ["Si", 0.6666, 0.6657, 0.0573], ["Si", 0.833, 0.9996, 0.0584], ["Si", 0.6665, 0.1658, 0.0574], ["Si", 0.8334, 0.4998, 0.0581], ["Si", 0.9998, 0.8318, 0.0574], ["Si", 0.9996, 0.3332, 0.0582], ["C", 0.1667, 0.5, 0.0723], ["C", 0.3333, 0.8333, 0.0723], ["C", 0.1667, 1.0, 0.0723], ["C", 0.3333, 0.3333, 0.0723], ["C", 0.5, 0.6667, 0.0723], ["C", 0.5, 0.1667, 0.0723], ["C", 0.6667, 0.5, 0.0723], ["C", 0.8333, 0.8333, 0.0723], ["C", 0.6667, 1.0, 0.0723], ["C", 0.8333, 0.3333, 0.0723], ["C", 0.0, 0.6667, 0.0723], ["C", 0.0, 0.1667, 0.0723], ["Si", 0.1667, 0.5, 0.1159], ["Si", 0.3333, 0.8333, 0.1159], ["Si", 0.1667, 1.0, 0.1159], ["Si", 0.3333, 0.3333, 0.1159], ["Si", 0.5, 0.6667, 0.1159], ["Si", 0.5, 0.1667, 0.1159], ["Si", 0.6667, 0.5, 0.1159], ["Si", 0.8333, 0.8333, 0.1159], ["Si", 0.6667, 1.0, 0.1159], ["Si", 0.8333, 0.3333, 0.1159], ["Si", 0.0, 0.6667, 0.1159], ["Si", 0.0, 0.1667, 0.1159], ["C", 0.1667, 0.6667, 0.1304], ["C", 0.3333, 0.0, 0.1304], ["C", 0.1667, 0.1667, 0.1304], ["C", 0.3333, 0.5, 0.1304], ["C", 0.5, 0.8333, 0.1304], ["C", 0.5, 0.3333, 0.1304], ["C", 0.6667, 0.6667, 0.1304], ["C", 0.8333, 0.0, 0.1304], ["C", 0.6667, 0.1667, 0.1304], ["C", 0.8333, 0.5, 0.1304], ["C", 0.0, 0.8333, 0.1304], ["C", 0.0, 0.3333, 0.1304], ["Si", 0.1667, 0.6667, 0.1739], ["Si", 0.3333, 0.0, 0.1739], ["Si", 0.1667, 0.1667, 0.1739], ["Si", 0.3333, 0.5, 0.1739], ["Si", 0.5, 0.8333, 0.1739], ["Si", 0.5, 0.3333, 0.1739], ["Si", 0.6667, 0.6667, 0.1739], ["Si", 0.8333, 0.0, 0.1739], ["Si", 0.6667, 0.1667, 0.1739], ["Si", 0.8333, 0.5, 0.1739], ["Si", 0.0, 0.8333, 0.1739], ["Si", 0.0, 0.3333, 0.1739], ["C", 1.0, 0.5, 0.1882], ["C", 0.1667, 0.8333, 0.1882], ["C", 0.0, 0.0, 0.1882], ["C", 0.1667, 0.3333, 0.1882], ["C", 0.3333, 0.6667, 0.1882], ["C", 0.3333, 0.1667, 0.1882], ["C", 0.5, 0.5, 0.1882], ["C", 0.6667, 0.8333, 0.1882], ["C", 0.5, 1.0, 0.1882], ["C", 0.6667, 0.3333, 0.1882], ["C", 0.8333, 0.6667, 0.1882], ["C", 0.8333, 0.1667, 0.1882], ["Si", 1.0, 0.5, 0.2318], ["Si", 0.1667, 0.8333, 0.2318], ["Si", 0.0, 0.0, 0.2318], ["Si", 0.1667, 0.3333, 0.2318], ["Si", 0.3333, 0.6667, 0.2318], ["Si", 0.3333, 0.1667, 0.2318], ["Si", 0.5, 0.5, 0.2318], ["Si", 0.6667, 0.8333, 0.2318], ["Si", 0.5, 1.0, 0.2318], ["Si", 0.6667, 0.3333, 0.2318], ["Si", 0.8333, 0.6667, 0.2318], ["Si", 0.8333, 0.1667, 0.2318], ["C", 0.1667, 0.6667, 0.2463], ["C", 0.3333, 0.0, 0.2463], ["C", 0.1667, 0.1667, 0.2463], ["C", 0.3333, 0.5, 0.2463], ["C", 0.5, 0.8333, 0.2463], ["C", 0.5, 0.3333, 0.2463], ["C", 0.6667, 0.6667, 0.2463], ["C", 0.8333, 0.0, 0.2463], ["C", 0.6667, 0.1667, 0.2463], ["C", 0.8333, 0.5, 0.2463], ["C", 0.0, 0.8333, 0.2463], ["C", 0.0, 0.3333, 0.2463], ["H", 0.1667, 0.6667, 0.2709], ["H", 0.3333, 0.0, 0.2709], ["H", 0.1667, 0.1667, 0.2709], ["H", 0.3333, 0.5, 0.2709], ["H", 0.5, 0.8333, 0.2709], ["H", 0.5, 0.3333, 0.2709], ["H", 0.6667, 0.6667, 0.2709], ["H", 0.8333, 0.0, 0.2709], ["H", 0.6667, 0.1667, 0.2709], ["H", 0.8333, 0.5, 0.2709], ["H", 0.0, 0.8333, 0.2709], ["H", 0.0, 0.3333, 0.2709], ["Ta", 0.8382, 0.4767, 0.9354], ["O", 0.6843, 0.8778, 0.861], ["O", 0.365, 0.5768, 0.7239], ["O", 0.6074, 0.6137, 0.8985], ["Ta", 0.1273, 0.7027, 0.7621], ["O", 0.9982, 0.8743, 0.8554], ["Ta", 0.3328, 0.8647, 0.9306], ["O", 0.3309, 0.5017, 0.9142], ["O", 0.6886, 0.3401, 0.9624], ["Ta", 0.6276, 0.1165, 0.7684], ["O", 0.4886, 0.9191, 0.8429], ["O", 0.9312, 0.6419, 0.905], ["O", 0.4905, 0.4743, 0.6692], ["O", 0.9535, 0.1488, 0.8491], ["O", 0.885, 0.8923, 0.9135], ["O", 0.5041, 0.6399, 0.7919], ["O", 0.4476, 0.0912, 0.7766], ["Ta", 0.0398, 0.2668, 0.7624], ["O", 0.584, 0.9221, 0.7876], ["Ta", 0.4928, 0.3238, 0.6935], ["O", 0.4111, 0.4071, 0.847], ["O", 0.8478, 0.168, 0.7744], ["O", 0.7926, 0.084, 0.9028], ["O", 0.1665, 0.8901, 0.7619], ["Hf", 0.4904, 0.7532, 0.7514], ["O", 0.3801, 0.214, 0.7268], ["O", 0.6772, 0.7539, 0.7338], ["O", 0.9097, 0.4239, 0.8429], ["Ta", 0.6003, 0.9972, 0.8799], ["O", 0.9992, 0.0068, 0.9648], ["O", 0.3234, 0.662, 0.6674], ["O", 0.128, 0.4263, 0.8683], ["O", 0.4767, 0.4893, 0.961], ["O", 0.9112, 0.3711, 0.909], ["O", 0.0649, 0.3934, 0.7307], ["O", 0.3843, 0.3233, 0.7863], ["Ta", 0.9528, 0.9916, 0.8297], ["Ta", 0.9077, 0.2889, 0.8711], ["O", 0.5082, 0.0049, 0.6681], ["Ta", 0.3628, 0.4528, 0.8095], ["O", 0.401, 0.2999, 0.9019], ["Ta", 0.5741, 0.8151, 0.8246], ["Ta", 0.2855, 0.5889, 0.8818], ["O", 0.3958, 0.6425, 0.8432], ["O", 0.7034, 0.1807, 0.8606], ["O", 0.1731, 0.3675, 0.6702], ["O", 0.4782, 0.981, 0.9615], ["O", 0.4822, 0.7978, 0.9066], ["Ta", 0.7642, 0.6324, 0.7441], ["Hf", 0.272, 0.1184, 0.766], ["O", 0.1558, 0.8365, 0.6675], ["Ta", 0.2079, 0.5246, 0.6981], ["O", 0.1743, 0.3402, 0.9647], ["Ta", 0.0092, 0.8341, 0.8976], ["Ta", 0.5688, 0.4442, 0.8798], ["Ta", 0.9206, 0.0723, 0.9332], ["O", 0.3594, 0.6887, 0.9606], ["Hf", 0.6704, 0.0921, 0.6974], ["O", 0.6742, 0.8412, 0.669], ["O", 0.4642, 0.0203, 0.9033], ["O", 0.2157, 0.6967, 0.901], ["O", 0.8272, 0.179, 0.6666], ["O", 0.852, 0.1555, 0.9631], ["O", 0.9255, 0.8081, 0.7197], ["O", 0.6951, 0.4929, 0.8437], ["O", 0.1128, 0.1564, 0.7473], ["O", 0.1717, 0.6763, 0.7178], ["Ta", 0.829, 0.8954, 0.698], ["O", 0.0143, 0.5208, 0.6697], ["O", 0.3206, 0.1847, 0.9623], ["O", 0.71, 0.2989, 0.7937], ["O", 0.1666, 0.3836, 0.7955], ["O", 0.6764, 0.8334, 0.9623], ["O", 0.7817, 0.8714, 0.809], ["O", 0.6425, 0.313, 0.6696], ["O", 0.67, 0.2198, 0.7308], ["O", 0.6824, 0.3987, 0.904], ["O", 0.7502, 0.5887, 0.7851], ["O", 0.1025, 0.1923, 0.9148], ["O", 0.977, 0.9885, 0.6682], ["O", 0.2993, 0.7099, 0.7721], ["O", 0.927, 0.5975, 0.738], ["O", 0.8273, 0.6315, 0.9608], ["O", 0.8368, 0.6683, 0.668], ["O", 0.9892, 0.4968, 0.963], ["Hf", 0.5298, 0.6788, 0.9355], ["O", 0.346, 0.1805, 0.6673], ["O", 0.8288, 0.0464, 0.7163], ["O", 0.552, 0.9456, 0.7326], ["Ta", 0.2914, 0.3074, 0.9352], ["O", 0.0042, 0.6048, 0.796], ["O", 0.1069, 0.0675, 0.8033], ["O", 0.1975, 0.93, 0.9108], ["Hf", 0.0066, 0.6868, 0.6931], ["Ta", 0.8105, 0.4741, 0.813], ["O", 0.189, 0.8269, 0.9622], ["O", 0.6317, 0.4744, 0.7227]]}, "definitions": "The barrier for holes is the channel's valence edge less the insulator's, and that for electrons is the insulator's conduction edge less the channel's. By our own rule, the glass's valence edge passes over one filled level for every 20 anions, which in oxides usually puts it 0.2 to 0.7 eV under the highest, and with nitrogen can put it further. Its conduction edge passes over up to as many empty levels that are spread over fewer than ten atoms.", "run_times": ["r²SCAN and HSE06 on the channel's crystal (8 atoms): 8 s on 16 vCPUs (Intel Xeon).", "melt, quench and vibrations of the glass with PET-MAD, 6 runs (102 atoms): 1,448 to 2,273 s each on 4 vCPUs (AMD EPYC).", "r²SCAN relaxation of the glass in the DFT code, 6 runs (102 atoms): 154 to 651 s each on 16 vCPUs (AMD EPYC, Intel Xeon).", "levels of the glass in the DFT code, once with HSE06 and twice with dielectric-dependent PBE0, 6 runs (102 atoms): 283 to 591 s each on 16 vCPUs (AMD EPYC, Intel Xeon).", "melt and quench of the insulator on the channel with PET-MAD, 10 runs (265 atoms): 803 to 2,076 s each on 16 vCPUs (AMD EPYC, Intel Xeon).", "r²SCAN relaxation of the stack in the DFT code, 10 runs (361 atoms): 167 to 781 s each on 16 vCPUs (AMD EPYC, Intel Xeon)."]}